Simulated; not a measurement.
{"formula": "GaS", "space_group": "P6_3/mmc", "property": "the elastic constants, and the bulk, shear and Young's moduli", "method": {"name": "small strains, starting from the crystal as relaxed in BLYP", "program": "our DFT code", "run_in": "BLYP", "as_run": ["Our DFT code strained the relaxed crystal, in BLYP."], "by_quantity": ["elastic constant C₁₁, elastic constant C₁₂, elastic constant C₁₃, elastic constant C₃₃, elastic constant C₄₄, elastic constant C₆₆: BLYP; from a calculation that gave no moduli"], "in_general": "The cell is strained slightly along each independent direction, its atoms are relaxed, and the elastic constants are read from the stresses, in the ground state's own method and magnetic order. The moduli are Hill's means for a dense polycrystal at 0 K. They say how a perfect crystal gives at first, and nothing of when it yields or breaks. Our DFT code, VASP or ABINIT gives the forces and stresses, and our own scripts fit the constants to them. Outside our DFT code they also relax the atoms, and they correct VASP's stress for its cutoff."}, "notes": ["Our DFT code strained the relaxed crystal, in BLYP."], "caution": "Some of these results are doubtful; see the notes after them.", "values": {"bulk_modulus_in_GPa": null, "shear_modulus_in_GPa": null, "Young's_modulus_in_GPa": null}, "structure": {"cell": {"a": 3.721, "c": 25.273}, "sites": [["Ga", "4f", "1/3", "2/3", 0.2004], ["S", "4f", "1/3", "2/3", 0.6582]], "relaxed_in": "BLYP", "starting_structure": "a measured one from the Crystallography Open Database"}, "notes_on_the_results": {"notes": ["Elastic constants in GPa (atoms relaxed under strains of about 1%, x along a and y in the plane of a and b): C₁₁ = 58.5, C₁₂ = 12.9, C₁₃ = 0.0, C₃₃ = 0.1, C₄₄ = 0.0.", "No moduli are given, since the strain ε₃ costs too little to tell whether the crystal is mechanically stable."], "on_the_method": {"caveats": ["Its layers, chains or molecules are all but unbound in this functional, so its volume probably depends on where the relaxation stopped."]}}, "run_times": {"this_calculation": ["Our DFT code, BLYP relaxation in a fixed cell for the elastic constants, 3 runs (8 atoms, 128 k-points): from 6 s (1 step) to 12 s (3 steps) on 4 vCPUs (Intel Xeon), summing to 30 s.", "Our DFT code, BLYP relaxation in a fixed cell for the elastic constants, 2 runs (8 atoms, 128 k-points): 11 s (5 steps) and 61 s (4 steps) on 16 vCPUs (Intel Xeon).", "Together these used 21 vCPU-minutes."]}}